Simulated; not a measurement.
{"formula": "Rb3Tl2PaSe6", "space_group": "C2/m", "property": "relaxed structure and formation energy", "method": {"name": "r²SCAN+rVV10", "program": "dft", "known_error": "On compounds of Pa to Cm in our tests, with or without rVV10, it missed over 50 measured formation enthalpies by 0.07 to 0.08 eV per atom and 147 volumes by 2.2% on average. Its competing phases and elements may have used any of our builds. Put on one zero, their energies agreed within 0.13 meV per atom in nine of ten, but about one magnetic run in fifty ended in another state."}, "notes": ["A learned potential took the relaxation's first steps, and DFT finished it. No distortion of lower symmetry was looked for, except any that an order of spins or orbitals brings, so the crystal may be unstable against one.", "The values with spin–orbit coupling rest on a further run, with no atom moved. All the others leave it out. With Pa to Cm we haven't tested the coupling's effect on the formation energy against measurement, and it can differ much between functionals and between programs.", "The hull is built from a list of measured and predicted phases of these elements, in the same method. Most of those were relaxed by a learned potential and then loosely by DFT, which in a few left the potential's cell as it was.", "In our tests the cohesive energies of Th to Cm missed by up to 1 eV per atom.", "Without spin–orbit coupling, which lowers free atoms of Tl, Pb, Bi and Po, the cohesive energy is too high.", "A label such as Rb1 counts that element's sites, in the structure's order.", "The formation energy is relative to bcc Rb, hcp Tl, tetragonal Pa and trigonal Se.", "Our list of phases has no other structure of this formula, so none was compared.", "Few compounds of Pa have been made, so a missing competing phase is likelier than usual.", "Protactinium has no stable isotope, so this crystal is radioactive."], "caution": "Some of these results are doubtful; see the notes after them.", "values": {"formation_energy_eV_per_atom": -1.136, "energy_above_hull_meV_per_atom": 51, "cohesive_energy_eV_per_atom": 3.66, "band_gap_eV": 0.0, "states_at_fermi_level_per_eV_per_atom": 0.26, "unenhanced_sommerfeld_coefficient_mJ_per_K2_per_mol_of_atoms": 0.61, "density_g_per_cm3": 5.98, "volume_Å3_per_atom": 31.72, "magnetic_order": "none", "formation_energy_with_spin_orbit_eV_per_atom": -1.126, "band_gap_with_spin_orbit_eV": 0.0, "states_at_fermi_level_with_spin_orbit_per_eV_per_atom": 0.26, "dimensions_of_bonding": 3, "is_polar": false, "nearest_neighbours_Å": {"Pa–Se": 2.79, "Tl–Se": 3.02, "Rb–Se": 3.36}, "neighbours": {"Rb1": "6 Se (4 at 3.37 and 2 at 3.54 Å) [RbSe₆ octahedron, angles 73 to 107°]", "Rb2": "6 Se (2 at 3.36, 2 at 3.42 and 2 at 3.48 Å) [RbSe₆ octahedron, angles 72 to 105°]", "Tl": "6 Se (2 at 3.02, 2 at 3.06 and 2 at 3.07 Å) [TlSe₆ octahedron, angles 79 to 96°]", "Pa": "6 Se at 2.79 Å [PaSe₆ octahedron]", "Se1": "1 Pa at 2.79 Å, 2 Tl at 3.06 Å and 3 Rb (2 at 3.42 and 1 at 3.54 Å)", "Se2": "1 Pa at 2.79 Å, 2 Tl at 3.02 and 3.07 Å and 3 Rb (1 at 3.36, 1 at 3.37 and 1 at 3.48 Å)"}, "lowest_mixture_of_other_formulas": [{"formula": "Rb3PaSe4", "space_group": "P2/c", "share_of_atoms": 0.37, "formation_energy_eV_per_atom": -1.59, "structure_is_by_analogy": true}, {"formula": "RbTlSe2", "space_group": "I4/mcm", "share_of_atoms": 0.296, "formation_energy_eV_per_atom": -0.816, "structure_is_by_analogy": true}, {"formula": "RbPaSe3", "space_group": "Cmcm", "share_of_atoms": 0.185, "formation_energy_eV_per_atom": -1.597, "structure_is_from": "our own calculations"}, {"formula": "Tl5Se3", "space_group": "P4/n", "share_of_atoms": 0.148, "formation_energy_eV_per_atom": -0.415, "structure_is_from": "the Materials Project"}], "energy_above_that_mixture_meV_per_atom": 51}, "structure": {"cell": {"a": 7.484, "b": 12.968, "c": 8.218, "beta": 107.34}, "sites": [["Rb", "2a", 0, 0, 0], ["Rb", "4g", 0, 0.3216, 0], ["Tl", "4h", 0, 0.1638, 0.5], ["Pa", "2d", 0, 0.5, 0.5], ["Se", "4i", 0.2649, 0, 0.708], ["Se", "8j", 0.2208, 0.3462, 0.7005]], "relaxed_in": "r²SCAN+rVV10", "before_relaxation": {"source": "a calculated one from the Alexandria database", "space_group": "C2/m", "cell": {"a": 7.618, "b": 13.215, "c": 8.341, "beta": 107.58}, "sites": [["Rb", "2a", 0, 0, 0], ["Rb", "4g", 0, 0.323, 0], ["Tl", "4h", 0, 0.1645, 0.5], ["Pa", "2d", 0, 0.5, 0.5], ["Se", "4i", 0.2677, 0, 0.7054], ["Se", "8j", 0.2189, 0.3482, 0.7003]]}}, "notes_on_the_results": {"notes": ["The states at the Fermi level are averaged over about 0.1 eV. Its bands overlap so little that this average may be what gives it most of them, so they and the Sommerfeld coefficient are only rough.", "Through its 6 Se, Tl shares edges with 3 Tl and 3 Pa. Through its 6 Se, Pa shares edges with 6 Tl. That count leaves out Rb.", "No moments survive from a start with parallel spins.", "It has no gap, as the valence and conduction bands overlap, by at least 0.15 eV.", "With spin–orbit coupling it has no gap, as the valence and conduction bands overlap by at least 0.14 eV. Without it there is none, as they overlap by at least 0.15 eV. The two overlaps come from different k-points, so a change in them needn't all be the coupling's."]}, "run_times": {"relaxation_and_ground_state": ["The learned potential PET-MAD, first guess at the structure, which DFT may not use (12 atoms): 12 s on 4 vCPUs (AMD EPYC).", "r²SCAN+rVV10 single point (12 atoms, 3×3×3 k-mesh, spin-polarised): 25 s on 4 vCPUs (Intel Xeon).", "r²SCAN+rVV10 single point, 3 runs (12 atoms): from 11 s (100 k-points, light settings) to 21 s (240 k-points) on 16 vCPUs (Intel Xeon), summing to 49 s.", "r²SCAN+rVV10 relaxation (12 atoms, 96 k-points, 5 steps): 18 s on 16 vCPUs (Intel Xeon).", "r²SCAN+rVV10 single point with band energies, 3 runs (12 atoms, 120 k-points): from 17 s (bands at 48 k-points) to 31 s (bands at 193 k-points) on 16 vCPUs (Intel Xeon), summing to 66 s.", "r²SCAN+rVV10 single point with density of states (12 atoms, 4×4×4 k-mesh, 8×8×8 k-mesh for the density of states): 2.1 min on 16 vCPUs (Intel Xeon).", "r²SCAN+rVV10+SOC single point with density of states (12 atoms, 4×4×4 k-mesh, 8×8×8 k-mesh for the density of states): 9.1 min on 16 vCPUs (Intel Xeon).", "r²SCAN+rVV10+SOC single point with band energies (12 atoms, 4×4×4 k-mesh, bands at 14 k-points): 25 s on 16 vCPUs (Intel Xeon).", "Together these used 3.7 vCPU-hours."]}}